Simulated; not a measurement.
{"formula": "Y5NiRu4", "space_group": "P4/mmm", "property": "relaxed structure and formation energy", "method": {"name": "r²SCAN", "program": "dft", "known_error": "On alloys and other crystals with few anions or none in our tests, it missed measured formation enthalpies by 0.05 eV per atom and volumes by 1.5% on average. Its competing phases and elements may have used any of our builds. Put on one zero, their energies agreed within 0.13 meV per atom in nine of ten, but about one magnetic run in fifty ended in another state."}, "notes": ["A learned potential took the relaxation's first steps, and DFT finished it. No distortion of lower symmetry was looked for, except any that an order of spins or orbitals brings, so the crystal may be unstable against one.", "The hull is built from a list of measured and predicted phases of these elements, in the same method. Most of those were relaxed by a learned potential and then loosely by DFT, which in a few left the potential's cell as it was.", "In our tests the cohesive energies of 22 transition metals missed by 0.4 eV per atom on average, and a compound carries its elements' errors in proportion.", "The states at the Fermi level are averaged over about 0.1 eV.", "A label such as Y1 counts that element's sites, in the structure's order.", "The formation energy is relative to hcp Y (ferromagnetic in r²SCAN, unlike the real metal; the moments lower that metal by about 40 meV per Y atom), ferromagnetic fcc Ni and hcp Ru.", "Our list of phases has no other structure of this formula, so none was compared."], "structure": {"cell": {"a": 3.398, "c": 16.836}, "sites": [["Y", "1a", 0, 0, 0], ["Y", "2g", 0, 0, 0.2008], ["Y", "2g", 0, 0, 0.4001], ["Ni", "1d", 0.5, 0.5, 0.5], ["Ru", "2h", 0.5, 0.5, 0.1008], ["Ru", "2h", 0.5, 0.5, 0.3045]], "relaxed_in": "r²SCAN", "before_relaxation": {"source": "a calculated one from the Alexandria database", "space_group": "P4/mmm", "cell": {"a": 3.425, "c": 16.916}, "sites": [["Y", "1a", 0, 0, 0], ["Y", "2g", 0, 0, 0.2008], ["Y", "2g", 0, 0, 0.3999], ["Ni", "1d", 0.5, 0.5, 0.5], ["Ru", "2h", 0.5, 0.5, 0.1006], ["Ru", "2h", 0.5, 0.5, 0.3047]]}}, "values": {"formation_energy_eV_per_atom": -0.321, "energy_above_hull_meV_per_atom": 18, "cohesive_energy_eV_per_atom": 5.36, "band_gap_eV": 0.0, "states_at_fermi_level_per_eV_per_atom": 0.47, "unenhanced_sommerfeld_coefficient_mJ_per_K2_per_mol_of_atoms": 1.1, "density_g_per_cm3": 7.75, "volume_Å3_per_atom": 19.44, "magnetic_order": "none", "dimensions_of_bonding": 3, "is_polar": false, "nearest_neighbours_Å": {"Y–Ru": 2.89, "Y–Ni": 2.93}, "neighbours": {"Y1": "8 Ru at 2.94 Å and 6 Y (2 at 3.38 and 4 at 3.40 Å)", "Y2": "8 Ru (4 at 2.93 and 4 at 2.97 Å) and 6 Y (1 at 3.36, 1 at 3.38 and 4 at 3.40 Å)", "Y3": "4 Ru at 2.89 Å, 4 Ni at 2.93 Å and 6 Y (2 at 3.36 and 4 at 3.40 Å)", "Ni": "8 Y at 2.93 Å and 2 Ru at 3.29 Å", "Ru1": "8 Y (4 at 2.93 and 4 at 2.94 Å) and 6 Ru (1 at 3.39, 4 at 3.40 and 1 at 3.43 Å)", "Ru2": "8 Y (4 at 2.89 and 4 at 2.97 Å), 1 Ni at 3.29 Å and 5 Ru (4 at 3.40 and 1 at 3.43 Å)"}, "shortest_distances_of_other_pairs_Å": {"Ni–Ni": 3.4}, "lowest_mixture_of_other_formulas": [{"formula": "Y3Ru2", "space_group": "I4/mmm", "share_of_atoms": 0.571, "formation_energy_eV_per_atom": -0.331, "structure_is_by_analogy": true}, {"formula": "Y2NiRu3", "space_group": "R-3m", "share_of_atoms": 0.343, "formation_energy_eV_per_atom": -0.343, "structure_is_from": "the Materials Project"}, {"formula": "YNi", "space_group": "Pnma", "share_of_atoms": 0.086, "formation_energy_eV_per_atom": -0.374, "structure_is_from": "the Materials Project"}], "energy_above_that_mixture_meV_per_atom": 18}, "notes_on_the_results": {"notes": ["No lower state came from starting with parallel or opposed spins."]}, "run_times": {"relaxation_and_ground_state": ["The learned potential PET-OMat, first guess at the structure, which DFT may not use (10 atoms): 11 s on 4 vCPUs (AMD EPYC).", "r²SCAN single point, 6 runs (10 atoms): from 13 s (256 k-points, light settings) to 26 s (256 k-points, spin-polarised, light settings) on 4 vCPUs (AMD EPYC), summing to 2.0 min.", "r²SCAN single point, 4 runs (20 atoms, 128 k-points, spin-polarised, light settings): 16 to 23 s each on 16 vCPUs (AMD EPYC), summing to 73 s.", "r²SCAN relaxation (10 atoms, 256 k-points, 4 steps): 7 s on 16 vCPUs (AMD EPYC).", "r²SCAN single point with band energies (10 atoms, 256 k-points, bands at 141 k-points): 10 s on 16 vCPUs (AMD EPYC).", "Together these used 33 vCPU-minutes."]}}